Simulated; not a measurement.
{"formula": "NaLi2RhH6", "space_group": "P-3m1", "property": "relaxed structure and formation energy", "method": {"name": "r²SCAN", "program": "dft", "known_error": "On compounds other than oxides and halides in our tests, it missed measured formation enthalpies by 0.06 eV per atom and volumes by 1.6% on average. Its competing phases and elements may have used any of our builds. Put on one zero, their energies agreed within 0.13 meV per atom in nine of ten, but about one magnetic run in fifty ended in another state."}, "notes": ["A learned potential took the relaxation's first steps, and DFT finished it. No distortion of lower symmetry was looked for, except any that an order of spins or orbitals brings, so the crystal may be unstable against one.", "The hull is built from a list of measured and predicted phases of these elements, in the same method. Most of those were relaxed by a learned potential and then loosely by DFT, which in a few left the potential's cell as it was.", "In our tests the cohesive energies of 22 transition metals missed by 0.4 eV per atom on average, and a compound carries its elements' errors in proportion.", "The formation energy leaves out zero-point energy, which matters with so much hydrogen.", "The formation energy is relative to bcc Na, bcc Li, fcc Rh and H₂ molecules.", "Our list of phases has no other structure of this formula, so none was compared.", "The gap in r²SCAN is typically 20 to 30% too narrow, by our tests."], "values": {"formation_energy_eV_per_atom": -0.423, "energy_above_hull_meV_per_atom": 31, "cohesive_energy_eV_per_atom": 2.79, "band_gap_eV": 3.28, "gap_is_direct": false, "least_direct_gap_eV": 3.55, "density_g_per_cm3": 2.09, "volume_Å3_per_atom": 11.6, "magnetic_order": "none", "dimensions_of_bonding": 3, "is_polar": false, "nearest_neighbours_Å": {"Rh–H": 1.65, "Li–H": 1.94, "Na–H": 2.32}, "neighbours": {"Na": "6 H at 2.32 Å", "Li": "3 H at 1.94 Å [LiH₃, with angles of 81°]", "Rh": "6 H at 1.65 Å [RhH₆ octahedron]", "H": "1 Rh at 1.65 Å, 1 Li at 1.94 Å and 1 Na at 2.32 Å"}, "shortest_distances_of_other_pairs_Å": {"Li–Rh": 2.8, "Li–Li": 2.85, "Na–Rh": 2.87, "Na–Li": 3.79}, "lowest_mixture_of_other_formulas": [{"formula": "Li3RhH6", "space_group": "Pnma", "share_of_atoms": 0.5, "formation_energy_eV_per_atom": -0.474, "structure_is_from": "the Materials Project"}, {"formula": "Na2LiRhH6", "space_group": "Fm-3m", "share_of_atoms": 0.5, "formation_energy_eV_per_atom": -0.435, "structure_is_from": "Alexandria"}], "energy_above_that_mixture_meV_per_atom": 31}, "structure": {"cell": {"a": 4.826, "c": 5.748}, "sites": [["Na", "1a", 0, 0, 0], ["Li", "2d", "1/3", "2/3", 0.4475], ["Rh", "1b", 0, 0, 0.5], ["H", "6i", 0.1589, 0.8411, 0.6699]], "relaxed_in": "r²SCAN", "before_relaxation": {"source": "a calculated one from the Alexandria database", "space_group": "P-3m1", "cell": {"a": 4.768, "c": 5.726}, "sites": [["Na", "1a", 0, 0, 0], ["Li", "2d", "1/3", "2/3", 0.4382], ["Rh", "1b", 0, 0, 0.5], ["H", "6i", 0.1624, 0.8376, 0.6722]]}}, "notes_on_the_results": {"notes": ["Through its 6 H, Na shares faces with 2 Rh, and corners with 6 Li. Through its 3 H, Li shares corners with 3 Na and 3 Rh. Through its 6 H, Rh shares faces with 2 Na, and corners with 6 Li.", "No moments survive from a start with parallel spins.", "The band gap is indirect, from A to L. The least direct gap lies at L."]}, "run_times": {"relaxation_and_ground_state": ["The learned potential PET-MAD, first guess at the structure, which DFT may not use (10 atoms): 9 s on 4 vCPUs (AMD EPYC).", "r²SCAN single point, 2 runs (10 atoms): 7 s (100 k-points, spin-polarised) and 8 s (448 k-points) on 4 vCPUs (Intel Xeon).", "r²SCAN relaxation (10 atoms, 100 k-points, 4 steps): 7 s on 4 vCPUs (Intel Xeon).", "r²SCAN single point with band energies, 3 runs (10 atoms, 100 k-points): from 6 s (bands at 37 k-points) to 16 s (bands at 86 k-points) on 4 vCPUs (Intel Xeon), summing to 30 s.", "Together these used 4.1 vCPU-minutes."]}}